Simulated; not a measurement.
{"formula": "Hf3Co", "space_group": "Imm2", "property": "Bader charges", "method": {"name": "r²SCAN, with Bader's analysis of the density", "program": "our DFT code", "known_error": "In our tests on over 100 crystals, our DFT code's and VASP's mean charges of an element differed by 0.01 e in the median, and by about 0.3 e at most, in perchlorates, where our DFT code's match a calculation with all the electrons."}, "notes": ["Sites are numbered by element in the order of the structure's list, and are given only where an element's atoms differ by 0.05 e or more.", "A Bader charge is not an oxidation state: in a salt it's usually smaller, and in an alloy it also counts how the atoms share the space.", "Our own script averages the atoms' charges, and gives any maximum of the density on a bond between two like atoms of a non-metal or metalloid to those atoms.", "Electrons between the atoms, as in an electride, count as an atom's unless the density has a maximum there.", "The values leave out spin–orbit coupling.", "The remaining notes are on the crystal's structure and ground state.", "r²SCAN puts the magnetic metals Cr, Fe and Co too low in energy beside many of their compounds, so one that has been made can seem unstable, most of all where that element is among its competing phases.", "r²SCAN can give a metal moments that are too large, or that the real one lacks, and can choose the wrong order."], "caution": "The crystal's structure or ground state is in some doubt; see the notes after the results.", "structure": {"cell": {"a": 3.13, "b": 9.54, "c": 5.159}, "sites": [["Hf", "2a", 0, 0, 0], ["Hf", "4d", 0, 0.2023, 0.4573], ["Co", "2b", 0, 0.5, 0.1148]], "relaxed_in": "r²SCAN", "starting_structure": "a calculated one from the Alexandria database"}, "values": {"mean_charges_e": {"Hf": 0.6, "Co": -1.81}, "charges_of_unlike_sites_e": {"Hf1": 0.74, "Hf2": 0.53}, "mean_basin_volumes_Å3": {"Hf": 19.0, "Co": 20.0}}, "ground_state": {"method": "r²SCAN", "program": "our DFT code", "energy_above_hull_meV_per_atom": 116, "magnetic_order": "ferromagnetic"}, "notes_on_the_results": {"notes": ["The remaining notes are on the crystal's structure and ground state.", "Another structure of this formula, one built by analogy in space group Cmcm, lies 66 meV per atom below the crystal."]}, "run_times": {"this_property": ["Our DFT code, r²SCAN single point with Bader charges (4 atoms, 4,608 k-points, spin-polarised): 3.1 min on 16 vCPUs (Intel Xeon)."]}}